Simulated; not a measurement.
{"formula": "CaBeOsO5", "space_group": "C2/c", "property": "magnetic ground state among collinear orders", "method": {"name": "r²SCAN", "program": "dft", "known_error": "On oxides and halides that come out as metals without a U in our tests, it told rightly whether a magnet has a net moment or is an antiferromagnet in 25 of 44, and gave moments to 32 of 38 that have no magnetic order. Its competing phases and elements may have used any of our builds. Put on one zero, their energies agreed within 0.13 meV per atom in nine of ten, but about one magnetic run in fifty ended in another state."}, "notes": ["The moments are spins alone, and a site's is that within a sphere whose radius is about 0.4 of its atom's shortest bond. That holds only a third to three quarters of a 4d or 5d ion's spin.", "A label such as O2 counts that element's sites, in the structure's order.", "The values with spin–orbit coupling rest on a further run, with no atom moved and the spins started along c. All the others leave it out.", "Without a U, r²SCAN can turn an insulating oxide or halide with moments into a metal.", "The magnetic orders were compared without spin–orbit coupling, which is strong on Os, and can change which is lowest.", "r²SCAN can give a metal moments that are too large, or that the real one lacks, and can choose the wrong order."], "caution": "Some of these results are doubtful; see the notes after them.", "values": {"magnetic_order": "antiferromagnetic", "kind_of_order_is_decided_in_this_method": false, "net_moment_μB_per_formula_unit": 0.0, "site_moments_μB": {"Os": [0.79, -0.79], "O2": [0.09, -0.09], "O3": [0.08, -0.08]}, "with_spin_orbit": {"sizes_of_spin_moments_μB": {"Os": 0.73}}, "without_it_on_the_same_k_points": {"sizes_of_spin_moments_μB": {"Os": 0.79}}, "list_of_orders": [{"order": "parallel spins", "energy_meV_per_magnetic_atom": 0}, {"order": "the ground state's order (spins opposed in half of the Os–Os pairs at 3.56 Å, none at 5.36 Å and half at 5.64 Å)", "energy_meV_per_magnetic_atom": 4.0}, {"order": "spins opposed in half of the Os–Os pairs at 3.56 Å, half at 5.36 Å and all at 5.64 Å", "energy_meV_per_magnetic_atom": 13.4}, {"order": "spins opposed in all of the Os–Os pairs at 3.56 Å, none at 5.36 Å and all at 5.64 Å", "energy_meV_per_magnetic_atom": 19.7}]}, "structure": {"cell": {"a": 6.417, "b": 8.569, "c": 7.107, "beta": 114.65}, "sites": [["Ca", "4e", 0, 0.3393, 0.25], ["Be", "4e", 0, 0.69, 0.25], ["Os", "4a", 0, 0, 0], ["O", "4e", 0, 0.0737, 0.25], ["O", "8f", 0.1006, 0.2057, 0.6147], ["O", "8f", 0.1924, 0.4339, 0.9101]], "relaxed_in": "r²SCAN", "starting_structure": "a calculated one from the Alexandria database"}, "ground_state": {"method": "r²SCAN", "program": "dft", "energy_above_hull_meV_per_atom": 37}, "notes_on_the_results": {"notes": ["By their coarse meshes of k-points, the list's energies can be several meV off.", "The magnetic order is undecided, since the lowest states are too close to rank with confidence. One of them has a net moment of 2.0 μB per formula unit, and the values are for another. Spins are opposed in half of the Os–Os pairs at 3.55 Å. The spins form (001) layers 3.2 Å apart, two up and two down. The pairs that O bridges at over 140° are Os–O–Os at 3.55 Å (141°), half opposed.", "This is the lowest state found from 11 collinear starts. The list's distances and energies, per Os, are from rougher runs with fewer k-points, on the structure relaxed from parallel spins. With the two compared states relaxed and with the full k-points, this state lies 1.6 meV per Os below parallel spins. The list leaves out further states, from +21 up.", "In its magnetic order, a distortion shifts atoms by up to 0.02 Å, which is averaged out in the structure that is given."]}}